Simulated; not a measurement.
{"stack_from_the_bottom_up": "Cu(001) | Mo(001)", "subject": "The electrical resistance and the adhesion of a clean, sharp join of two conductors, as at the floor of a via in a chip's wiring.", "series": ["Sharp joins of Cu and Mo (what changes is their faces or their orientation, and with those the strains of the match)", "Sharp joins with Cu(001) (what changes is the other conductor, and with it the match of the lattices)", "Sharp joins with Mo(001) (what changes is the other conductor, and with it the match of the lattices)"], "method": {"structure": "Plane-wave PAW r²SCAN in our DFT code, at 0 K, with a smooth cutoff centred on 450 eV and no spin–orbit coupling. The slab has 87 atoms and 50 Å², with vacuum beyond it and a dipole correction. Its crystals share one plane lattice, at which each bulk was relaxed along the normal. Each lead's outer planes keep that bulk's spacing, and the upper ones move as one block. The rest was relaxed with 16 k-points in the plane and 0.2 eV of Gaussian smearing, with spin. The candidate forms were ranked without spin, and only the lowest few were tried with it.", "search": "The learned potentials PET-MAD-XS and PET-MAD proposed forms, in 675 relaxations and short anneals. Those varied each crystal's translation and twin, and the number of each lead's atoms at its face (by whole formula units), which come from or go to its bulk. 2 of 2 independent searches ended within 0.01 J/m² of PET-MAD's lowest. r²SCAN relaxed 7 forms, and the lowest that kept both leads' crystals whole is given. The faces, their terminations and orientation, and the repeat were chosen, and not searched. The interfaces were kept sharp, so mixing and reaction weren't tried.", "resistance": "Landauer transmission at zero bias between two semi-infinite perfect crystals, from plane-wave PAW DFT in our DFT code, in r²SCAN, PBEsol and LAK (the meta-GGA of Lebeda, Aschebrock and Kümmel), all on one structure. The junction's potential comes from a slab of 162 atoms, with about 15 Å or more of each crystal, k-points that span 38 Å or more, a Gaussian smearing of 0.1 eV and no search for lower electronic states. Each crystal's potential comes from a bulk run of its own. The plane waves fade out smoothly around 450 eV in r²SCAN, 360 eV in PBEsol and 570 eV in LAK. The conductance per area, G, is averaged over the electrons' energies at 300 K, with the atoms at rest, and is summed over 100 inequivalent k-points in r²SCAN, on a fixed mesh of 14×14. With G₁ and G₂ the perfect crystals' ballistic conductances, the specific resistance is 1/G − (1/G₁ + 1/G₂)/2, a formula that takes the arriving electrons' directions to be randomised. 1 fΩ m² is 10⁻¹⁵ Ω m².", "adhesion": "The work of adhesion parts two materials. A bare lead is left with a perfect, pure face, for which any atoms come from or go to its bulk. Each half keeps the stack's plane lattice, and was shaken and relaxed by r²SCAN, with no search for reconstructions. The energies are single points with 34 k-points and 0.15 eV of smearing, extrapolated to none, each with a search for lower electronic states, which tries other magnetic orders in r²SCAN only. PBEsol and RPBE use r²SCAN's structures, scaled evenly to their own mean volume of the two leads."}, "checks_and_errors": {"resistance": "This method missed its lab check. On sharp joins of 27 pairs of elemental metals, the main method differed from the resistances measured in cold, mostly sputtered multilayers by a factor of 1.8 on average, with 16 too high, and several off by over threefold. A magnet counted by a quarter of the sum of its two spins' resistances. Without the 4 pairs that mix most in those samples the mean factor was 1.6. Where two pairs' measurements differ by over 75%, it ordered them rightly 83% of the time. Through a layer of h-BN it was many orders of magnitude under the one measurement, whose transferred sheet may not have been in clean contact. We found no usable measurement for a conducting liner, a residue or a compound's join. As a second code, SIESTA with TBtrans repeated 88 of our smaller junctions in PBEsol, on the same structures and by the same formula. Of those, 53 had a liner or residue, and 81 were drawn at random. It gave no result on 2 more. It hadn't finished 2 more. Our DFT code's whole resistance differed from SIESTA's by a median 1.9%, and by at most 17%.", "adhesion": "Works of adhesion missed our lab check, on 12 similar pairs, nearly all with Cu. Clean cells at 0 K differed from the measurements, most of which were made hot, by 99% of their size on average (10 too high).", "our_tests_of_these_stacks": "In 12 stacks, longer leads with refined k-points moved the resistance by under 4%, but by 9% through graphene. In eight, denser k-points moved the work by under 1%. Relaxing 4 Å more of each lead moved the work by up to 3%, and the resistance by up to 4% in six joins and by 5, 9 and 21% through three crystalline films. In 12 joins drawn at random, a search of twice the effort from another seed found a form over 0.01 J/m² lower once, by 0.02 J/m². Another orientation can change both values far more.", "limits": "A real join is often rough, mixed or contaminated. A small repeat has no widely spaced misfit dislocations, and fixes the crystals' orientation and strain."}, "layers_in_r²SCAN": {"lower Cu": {"crystal": "fcc", "surface_cells": 8, "principal_strains_in_the_plane_percent": [-0.7, -0.7], "strain_along_the_normal_percent": 1.0}, "upper Mo": {"crystal": "bcc", "surface_cells": 5, "principal_strains_in_the_plane_percent": [0.8, 0.8], "strain_along_the_normal_percent": -0.5, "least_angle_between_its_closest_rows_and_those_of_the_crystal_below_deg": 18}, "atoms_added_to_the_lower_and_the_upper_lead's_perfect_face": [-4, 0]}, "resistance": {"by_method": {"r²SCAN": {"specific_resistance_fOhm_m2": 1.03, "conductance_per_fOhm_m2": 0.5301, "perfect_crystal's_ballistic_conductance_per_fOhm_m2": {"lower Cu": 1.12, "upper Mo": 1.23}, "percent_of_channels_reflected": {"lower Cu": 52.5, "upper Mo": 57.0}, "percent_that_must_reflect_for_want_of_a_channel_at_the_same_wavevector_of_this_cell": {"lower Cu": 3.0, "upper Mo": 13.0}, "change_in_the_resistance_on_every_other_k_point_percent": 0.0}, "PBEsol": {"specific_resistance_fOhm_m2": 1.01, "conductance_per_fOhm_m2": 0.5396, "perfect_crystal's_ballistic_conductance_per_fOhm_m2": {"lower Cu": 1.12, "upper Mo": 1.27}, "percent_of_channels_reflected": {"lower Cu": 51.8, "upper Mo": 57.5}, "percent_that_must_reflect_for_want_of_a_channel_at_the_same_wavevector_of_this_cell": {"lower Cu": 3.0, "upper Mo": 14.0}, "change_in_the_resistance_on_every_other_k_point_percent": -0.2}, "LAK": {"specific_resistance_fOhm_m2": 1.06, "conductance_per_fOhm_m2": 0.5187, "perfect_crystal's_ballistic_conductance_per_fOhm_m2": {"lower Cu": 1.11, "upper Mo": 1.2}, "percent_of_channels_reflected": {"lower Cu": 53.4, "upper Mo": 56.7}, "percent_that_must_reflect_for_want_of_a_channel_at_the_same_wavevector_of_this_cell": {"lower Cu": 4.0, "upper Mo": 11.0}, "change_in_the_resistance_on_every_other_k_point_percent": 1.5}}, "range_across_methods_as_percent_of_their_mean": 4.8, "what_it_adds_to_a_via_of_10_by_10_nm_in_r²SCAN_ohm": 10.3, "specific_resistance_if_the_join_scattered_every_electron_at_random_from_r²SCAN's_leads_fOhm_m2": 0.854}, "adhesion": {"lower Cu | upper Mo": {"work_of_adhesion_J_m2": {"r²SCAN": 3.38, "PBEsol": 3.61, "RPBE": 2.67}, "work_functions_of_the_parted_faces_in_r²SCAN_eV": {"lower half": 4.54, "upper half": 3.87}}}, "other_low_forms": [{"r²SCAN_energy_over_the_given_form_J_m2": 0.03, "atoms_added_to_the_lower_and_the_upper_lead's_perfect_face": [-4, -1], "r²SCAN_specific_resistance_fOhm_m2": 0.815}], "bonds_and_charges_in_r²SCAN": {"lower Cu | upper Mo": {"spacing_of_the_two_first_layers_A": 1.17, "their_ranges_of_heights_A": [0.0, 0.26], "pairs_of_the_two_materials": {"Cu-Mo": {"shortest_A": 2.5, "within_3.32_A": {"per_nm2": 57.6, "mean_A": 2.74}}}, "atoms_at_the_interface": {"lower Cu": {"Cu": {"atoms": 4, "mean_bader_charge_e": -0.33, "mean_hirshfeld_moment_muB": 0.0}}, "upper Mo": {"Mo": {"atoms": 5, "mean_bader_charge_e": 0.24, "mean_hirshfeld_moment_muB": 0.01}}}}, "the leads' deeper relaxed planes": {"lower Cu": {"Cu": {"atoms": 24, "mean_bader_charge_e": -0.02, "mean_hirshfeld_moment_muB": 0.0}}, "upper Mo": {"Mo": {"atoms": 15, "mean_bader_charge_e": 0.03, "mean_hirshfeld_moment_muB": -0.03}}}, "net_bader_charge_e_per_nm2": {"lower Cu": -3.4, "upper Mo": 3.4}}, "notes": ["r²SCAN found moments of up to 1.2 μB in the stack and 1.2 μB in the upper half, counting the slab's far faces. The other methods' single points lost them, so those moments may be an artefact of r²SCAN."], "structure": {"about": "The relaxed slab. Its first 24 atoms and its next 15 are perfect crystal, which the lower and the upper lead continue.", "cell_A": [[7.0983, 0.0, 0.0], [0.0, 7.0983, 0.0], [0.0, 0.0, 35.0]], "atoms_A": [["Cu", 5.324, 0.0, 10.113], ["Cu", 0.0, 1.775, 10.113], ["Cu", 1.775, 3.549, 10.113], ["Cu", 3.549, 5.324, 10.113], ["Cu", 0.0, 5.324, 10.113], ["Cu", 1.775, 0.0, 10.113], ["Cu", 3.549, 1.775, 10.113], ["Cu", 5.324, 3.549, 10.113], ["Cu", 3.549, 0.0, 8.306], ["Cu", 5.324, 1.775, 8.306], ["Cu", 0.0, 3.549, 8.306], ["Cu", 1.775, 5.324, 8.306], ["Cu", 5.324, 5.324, 8.306], ["Cu", 0.0, 0.0, 8.306], ["Cu", 1.775, 1.775, 8.306], ["Cu", 3.549, 3.549, 8.306], ["Cu", 1.775, 0.0, 6.5], ["Cu", 3.549, 1.775, 6.5], ["Cu", 5.324, 3.549, 6.5], ["Cu", 0.0, 5.324, 6.5], ["Cu", 3.549, 5.324, 6.5], ["Cu", 5.324, 0.0, 6.5], ["Cu", 0.0, 1.775, 6.5], ["Cu", 1.775, 3.549, 6.5], ["Mo", 1.42, 6.389, 24.615], ["Mo", 5.679, 0.711, 24.615], ["Mo", 2.84, 2.13, 24.615], ["Mo", 0.0, 3.55, 24.615], ["Mo", 4.259, 4.97, 24.615], ["Mo", 0.71, 1.421, 26.183], ["Mo", 4.969, 2.84, 26.183], ["Mo", 2.13, 4.26, 26.183], ["Mo", 6.389, 5.68, 26.183], ["Mo", 3.549, 0.001, 26.183], ["Mo", 0.0, 3.55, 27.751], ["Mo", 4.259, 4.97, 27.751], ["Mo", 1.42, 6.389, 27.751], ["Mo", 5.679, 0.711, 27.751], ["Mo", 2.84, 2.13, 27.751], ["Cu", 3.549, 0.0, 16.222], ["Cu", 5.303, 1.62, 15.532], ["Cu", 0.0, 3.55, 15.681], ["Cu", 1.795, 5.479, 15.532], ["Cu", 5.159, 5.345, 15.512], ["Cu", 0.0, 0.0, 15.396], ["Cu", 1.94, 1.754, 15.511], ["Cu", 3.549, 3.549, 15.382], ["Cu", 1.805, 0.028, 13.707], ["Cu", 3.583, 1.744, 13.701], ["Cu", 5.355, 3.539, 13.732], ["Cu", 7.09, 5.295, 13.736], ["Cu", 3.515, 5.355, 13.701], ["Cu", 5.293, 7.071, 13.707], ["Cu", 0.009, 1.803, 13.736], ["Cu", 1.744, 3.56, 13.732], ["Cu", 0.0, 0.0, 11.932], ["Cu", 1.776, 1.783, 11.919], ["Cu", 3.549, 3.549, 11.93], ["Cu", 5.322, 5.316, 11.919], ["Cu", 1.765, 5.326, 11.916], ["Cu", 3.549, 0.0, 11.899], ["Cu", 5.333, 1.773, 11.916], ["Cu", 0.0, 3.549, 11.911], ["Mo", 4.17, 5.302, 18.305], ["Mo", 1.701, 6.438, 18.318], ["Mo", 5.398, 0.662, 18.318], ["Mo", 2.93, 1.798, 18.304], ["Mo", 0.001, 3.55, 18.564], ["Mo", 3.55, 0.001, 20.025], ["Mo", 0.707, 1.411, 19.911], ["Mo", 4.961, 2.846, 19.911], ["Mo", 2.139, 4.254, 19.911], ["Mo", 6.392, 5.689, 19.911], ["Mo", 2.834, 2.136, 21.461], ["Mo", 0.001, 3.55, 21.519], ["Mo", 4.265, 4.964, 21.462], ["Mo", 1.409, 6.381, 21.467], ["Mo", 5.691, 0.719, 21.467], ["Mo", 2.127, 4.255, 23.046], ["Mo", 6.393, 5.677, 23.046], ["Mo", 3.55, 0.001, 23.072], ["Mo", 0.706, 1.424, 23.046], ["Mo", 4.973, 2.845, 23.046], ["Cu", 5.03, 3.219, 17.198], ["Cu", 2.07, 3.881, 17.198], ["Cu", 6.721, 5.608, 17.194], ["Cu", 0.378, 1.492, 17.194]]}, "run_times": ["r²SCAN relaxation of a bulk crystal, in our DFT code (1 atoms): 7 s on 8 vCPUs (AMD EPYC).", "r²SCAN relaxation of a bulk crystal, in our DFT code (1 atoms): 9 s on 16 vCPUs (AMD EPYC).", "r²SCAN relaxation of the bulk crystals on their common plane lattice, in our DFT code (1 atoms): 25 s on 16 vCPUs (AMD EPYC).", "search for the stack's forms with the learned potentials PET-MAD-XS and PET-MAD, 2 runs (86 atoms): 636 to 760 s each on 16 vCPUs (AMD EPYC).", "r²SCAN relaxation of the stack, in our DFT code, 9 runs (85 to 91 atoms): 19 to 27 s each on one H200.", "r²SCAN single point of a strained bulk crystal, in our DFT code, 2 runs (1 atoms): 15 to 26 s each on 16 vCPUs (AMD EPYC).", "r²SCAN single point, in our DFT code, 6 runs (35 to 87 atoms): 21 to 69 s each on one H200.", "r²SCAN relaxation of one of the parted halves, in our DFT code, 2 runs (35 to 56 atoms): 11 s each on one H200.", "PBEsol relaxation of a bulk crystal, in our DFT code (1 atoms): 6 s on 8 vCPUs (AMD EPYC).", "PBEsol relaxation of a bulk crystal, in our DFT code (1 atoms): 12 s on 16 vCPUs (AMD EPYC).", "PBEsol single point, in our DFT code, 3 runs (35 to 87 atoms): 14 to 21 s each on one H200.", "RPBE relaxation of a bulk crystal, in our DFT code (1 atoms): 10 s on 8 vCPUs (AMD EPYC).", "RPBE relaxation of a bulk crystal, in our DFT code (1 atoms): 11 s on 16 vCPUs (AMD EPYC).", "RPBE single point, in our DFT code, 3 runs (35 to 87 atoms): 14 to 32 s each on one H200.", "r²SCAN relaxation of one of the parted halves, in our DFT code (35 atoms): 112 s on 16 vCPUs (AMD EPYC).", "r²SCAN single point, in our DFT code (35 atoms): 509 s on 16 vCPUs (AMD EPYC).", "PBEsol single point of a strained bulk crystal, in our DFT code (1 atoms): 19 s on 16 vCPUs (AMD EPYC).", "RPBE single point of a strained bulk crystal, in our DFT code (1 atoms): 11 s on 16 vCPUs (AMD EPYC).", "r²SCAN transmission in our DFT code, 2 runs (161 to 162 atoms): 63 s each on one H200.", "PBEsol transmission in our DFT code (162 atoms): 55 s on one H200.", "LAK transmission in our DFT code (162 atoms): 85 s on one H200."]}